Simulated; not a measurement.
{"formula": "Nb2V3Si", "space_group": "P6_3/mmc", "property": "plasma frequency and Fermi velocity", "method": {"name": "r²SCAN", "program": "The DFT code and BoltzTraP2 26.3.1", "known_error": "In our tests on 28 metals, its plasma frequencies missed the measured ones by 13% in the median and were mostly too high, most of all in the magnets Fe and FeSn, at 1.7 and 2.6 times the measured."}, "notes": ["BoltzTraP2 interpolated the bands from 1596 irreducible k-points. The sums over the Fermi surface are at 300 K, without spin–orbit coupling. The plasma frequency is Drude's, unscreened. All electrons are taken to have one mean free path λ, which isn't calculated. Correlations that make electrons heavier are left out."], "structure": {"cell": {"a": 4.899, "c": 8.457}, "sites": [["Nb", "4f", "1/3", "2/3", 0.0609], ["V", "6h", 0.8301, 0.6602, 0.25], ["Si", "2a", 0, 0, 0]], "relaxed_in": "r²SCAN", "starting_structure": "a calculated one from the Alexandria database"}, "values": {"plasma_frequency_eV": 3.58, "rms_fermi_velocity_1e5_m_per_s": 3.01, "resistivity_times_mean_free_path_1e-16_ohm_m2": 12.5, "lowest_plasma_frequency_eV": 3.22, "highest_plasma_frequency_eV": 4.2, "resistivity_times_mean_free_path_along_best_axis_1e-16_ohm_m2": 9.68, "resistivity_times_mean_free_path_along_worst_axis_1e-16_ohm_m2": 14.7}, "ground_state": {"method": "r²SCAN", "program": "dft", "energy_above_hull_meV_per_atom": 30, "magnetic_order": "none"}, "notes_on_the_results": {"notes": ["The plasma frequency is 3.22 eV in the ab plane and 4.20 along c, with a root mean square of 3.58. On their own k-mesh, these sums have 0.79 states per eV and atom at the Fermi level.", "The resistivity times λ is 14.7 × 10⁻¹⁶ Ω m² in the ab plane and 9.68 along c, with a harmonic mean of 12.5."]}, "run_times": {"this_property": ["r²SCAN single point with band energies (12 atoms, 320 k-points, bands at 56 k-points): 36 s on 4 vCPUs (Intel Xeon).", "r²SCAN single point with band energies, 9 runs (12 atoms, 320 k-points): from 7 s (bands at 120 k-points) to 43 s (bands at 798 k-points) on 16 vCPUs, summing to 2.9 min.", "BoltzTraP2, band interpolation and Boltzmann transport, 5 runs (12 atoms, 8 bands): from 3 s (240 irreducible k-points) to 21 s (1,596 irreducible k-points) on 4 vCPUs (AMD EPYC), summing to 40 s.", "Together these used 51 vCPU-minutes."]}}